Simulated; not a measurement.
{"material": "amorphous Al₅₀Si₅₀ oxynitride with 8% N", "nominal_atomic_percent": {"Al": 18.64, "N": 5.02, "O": 57.71, "Si": 18.64}, "how_its_cells_were_made": "The learned potential PET-MAD-S 1.6 cooled 6 melts of about 102 atoms (starting temperature 3800 to 4200 K) at 85 to 92 K/ps, with its pressure corrected to DFT's, to 45% of their starting temperature, and then to 300 K in a few ps. VASP, in r²SCAN+rVV10 without spin, then relaxed each glass's atoms and volume at 0 K. Springs kept the hot anions from pairing. So fast a quench leaves more disorder than a real glass has, and the composition may really crystallise or unmix.", "cell": "Number 6 of 6. One cell's values scatter about the glass's.", "atoms_in_the_cell": {"Al": 19, "N": 5, "O": 59, "Si": 19}, "structure": {"method": "A learned potential's quench, last relaxed in r²SCAN+rVV10 by our DFT code.", "cubic_cell_side_angstrom": 10.69, "positions_angstrom": {"Al": [[2.83, 8.51, 5.87], [10.05, 2.14, 0.15], [0.51, 4.43, 1.95], [8.23, 0.05, 4.66], [9.0, 3.44, 6.59], [2.93, 0.37, 4.35], [10.67, 0.86, 5.93], [2.89, 5.41, 5.88], [1.8, 10.53, 1.05], [6.54, 9.89, 2.19], [0.69, 8.57, 10.12], [0.09, 6.69, 5.99], [3.99, 3.06, 5.0], [0.4, 1.22, 2.89], [5.41, 6.26, 5.63], [4.45, 8.22, 3.35], [7.36, 8.0, 4.75], [0.75, 9.49, 4.14], [1.44, 0.71, 8.75]], "N": [[1.73, 10.53, 2.95], [7.66, 10.4, 8.45], [0.53, 3.07, 3.21], [5.37, 8.51, 1.81], [7.69, 10.24, 0.79]], "O": [[2.99, 1.0, 8.11], [2.45, 3.42, 0.73], [0.35, 5.34, 4.8], [0.23, 7.75, 2.96], [4.54, 4.67, 5.69], [8.8, 7.1, 4.24], [7.82, 1.55, 3.84], [8.6, 7.74, 1.69], [4.92, 2.75, 1.52], [7.09, 6.49, 6.19], [2.92, 7.41, 3.08], [1.62, 8.51, 0.98], [10.67, 0.53, 7.72], [9.58, 5.35, 2.27], [6.38, 4.17, 9.17], [5.47, 6.25, 10.54], [9.13, 1.04, 9.78], [1.37, 10.17, 9.95], [0.27, 1.02, 1.17], [3.41, 1.99, 3.51], [1.52, 0.11, 5.48], [5.35, 2.32, 7.62], [1.98, 4.64, 9.05], [7.03, 8.07, 10.35], [3.67, 6.52, 8.43], [7.39, 4.12, 2.94], [3.2, 0.88, 0.69], [10.58, 2.76, 5.81], [5.26, 10.52, 7.17], [5.75, 7.35, 4.28], [9.37, 5.06, 7.01], [3.08, 8.87, 7.55], [3.74, 9.43, 4.61], [5.72, 8.19, 7.78], [0.09, 3.95, 0.27], [4.38, 8.55, 9.97], [0.91, 2.22, 9.53], [7.73, 6.25, 8.73], [8.66, 2.42, 7.9], [9.47, 7.47, 6.89], [1.57, 6.0, 6.95], [8.81, 2.86, 1.2], [8.9, 0.61, 6.22], [1.44, 5.85, 1.63], [7.54, 9.47, 3.62], [7.75, 5.21, 0.47], [7.69, 3.62, 5.49], [3.7, 6.95, 5.72], [3.85, 1.45, 5.73], [7.3, 9.3, 5.99], [10.07, 0.09, 4.14], [1.15, 7.18, 9.25], [5.58, 2.81, 4.07], [6.48, 1.62, 10.02], [4.21, 2.83, 9.77], [5.45, 0.41, 2.81], [1.1, 8.18, 5.38], [2.31, 3.83, 5.24], [9.68, 8.66, 10.23]], "Si": [[4.9, 1.87, 2.86], [0.7, 3.76, 4.72], [9.45, 6.98, 2.8], [6.56, 9.59, 7.41], [8.34, 8.69, 0.38], [5.51, 7.86, 0.28], [6.81, 5.56, 9.89], [7.6, 0.43, 10.06], [8.96, 0.83, 7.95], [3.69, 2.37, 0.52], [1.66, 7.34, 2.12], [5.7, 2.74, 9.14], [4.2, 8.1, 8.42], [1.46, 3.62, 10.14], [4.31, 1.11, 7.25], [7.25, 3.01, 4.11], [8.37, 6.33, 7.26], [2.08, 6.16, 8.53], [8.32, 4.3, 1.64]]}}, "density": {"method": "The volume that VASP's r²SCAN+rVV10 gave after the learned potential's quench.", "known_error": "It was 4% from the measured density (root mean square) in 45 oxide glasses and dense films.", "g_per_cm3": 2.8}, "thermal_conductivity": {"method": "Calculated by the harmonic theory of Allen and Feldman, in r²SCAN+rVV10 without spin, by our plane-wave PAW DFT code. That relaxed the cell's atoms again at its volume, to 0.003 eV/Å, and found its force constants by perturbation theory, at 500 eV and Γ. They were interpolated to 4×4×4 wavevectors, with the long-ranged forces of the Born charges. A mode's diffusivity sums its couplings to the others by the heat flux, and we gave that sum's delta function a Gaussian's standard deviation of 1.5 meV, which is four spacings of the lower half of the modes. The modes have Bose–Einstein statistics, and the structure is frozen at every temperature. Anharmonicity, the long free paths of sound waves, any electrons' heat and a film's interfaces are left out.", "known_error": "It usually reads low, and it failed its check on films. For about 55 bulk oxide glasses at room temperature, it gave a median 0.8 of the measured value, and 0.65 to 1.1 for eight in ten. About a quarter of those were measured as diffusivities, which we multiplied by our own heat capacities. For 19 oxide and nitride films the median was 0.8 too, but that range was 0.5 to 1.6, and it predicted the changes between one laboratory's films no better than assuming none. In–Zn and In–Ga–Zn oxides read 0.45 to 0.75, and no oxide of Hf or Zr could be checked. Other temperatures are nearly unchecked, and the cold values can be much lower still, as Si₃N₄'s was at 100 K.", "at_300_k_w_per_m_k": 1.2, "along_x_y_and_z_at_300_k_w_per_m_k": [1.21, 1.21, 1.2], "by_temperature_w_per_m_k": {"100 K": 0.515, "150 K": 0.772, "200 K": 0.962, "250 K": 1.1, "300 K": 1.2, "400 K": 1.34, "500 K": 1.42, "600 K": 1.47}}, "dielectric_response": {"method": "Perturbation theory in r²SCAN+rVV10 by our DFT code, on a shifted 2×2×2 mesh, with the ions' part from the harmonic modes at Γ. One soft mode can dominate that part in a cell.", "known_error": "These weren't themselves checked against measurements. In 356 oxide cells both constants were a median 2% above those of a method in VASP, whose static constant erred by about 25% against measured oxides. That one was 1.6 to 1.8 times too high for five of nine films with much La or Zr, and only 0.4 to 0.6 of the four highest measured constants, those of Nb₂O₅, SrTa₂O₆, LaLuO₃ and a bismuth borate.", "electronic_dielectric_constant": 2.66, "static_dielectric_constant": 7.47, "mean_born_charges_e": {"Al": 2.76, "N": -2.03, "O": -1.76, "Si": 3.23}}, "run_times": ["r²SCAN+rVV10 relaxation, perturbation theory with a field and Allen–Feldman sums in our DFT code (102 atoms): 392 s on 16 vCPUs (AMD EPYC)."]}